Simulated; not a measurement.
{"series": "A radical breaks one of a surface atom's bonds (the surface: amorphous SiO₂ with 4.1 F per nm²; the site: 1; the bond: to *O (a back bond); the atom's end groups: F₂; the atom's bonds to the solid: 2; the atom that the radical attacks: the reacting one; the earlier steps: 1 × HF)", "what_changes": "the etchant", "about": "These values are gathered from the members' own records, and the series may have further members that aren't given here. A pair of members is compared in the methods that have both. The methods disagree on it if two put it in opposite orders, each by more than any stated margin, and it's otherwise too close to tell if one is within that margin. Signs are counted likewise. A percentage is null where the mean size is within the margin. Agreement between methods doesn't show that they're right.", "quantities": [{"quantity": "the barrier from the lowest earlier minimum on the surface to the saddle, in eV", "methods_and_checks": ["Plane-wave PAW DFT on slabs in the DFT code, with no zero-point terms. A learned potential proposed the structures, r²SCAN+rVV10 converged them, and any other method is a single point on those. For five abstractions of H from silanes and germane by H or Br atoms in the gas, whose measured activation energies are 0.03 to 0.22 eV, r²SCAN+rVV10 and HSE06-D3(BJ) gave no barrier, and CCSD(T) on r²SCAN+rVV10's paths was 67% too low, so all missed our mark. The highest step of one atom's removal didn't predict the measured activation energies of eight whole etches of Si and SiO₂, and missed our mark. Three of those, all by halogens or their atoms, had a stage for which no path to a stable product was found, and the other five were off by 0.8 eV on average (about 80%). RPBE has no dispersion term, so can put a state that dispersion binds, as it does a large adsorbed molecule, far too high. The methods' agreement is therefore also counted without it. A value “on a cluster” is a hybrid's on the slab, corrected to the named method on a cluster that is cut from it, and so isn't independent of that hybrid's."], "members": [{"member": "CF₃", "note": "Its own record lists a doubt.", "r²SCAN+rVV10": 2.68, "CCSD(T) on a cluster": 2.99, "HSE06-D3(BJ)": 2.79, "rev-vdW-DF2": 2.38, "RPBE": 2.42, "ωB97M-V on a cluster": 2.73}, {"member": "Cl", "note": "Its own record lists a doubt.", "r²SCAN+rVV10": 1.28, "CCSD(T) on a cluster": 1.81, "HSE06-D3(BJ)": 1.41, "rev-vdW-DF2": 1.2, "RPBE": 1.2, "ωB97M-V": 1.53}, {"member": "F", "note": "A path with no barrier was found. Its path was found by leading the etchant in along one line, and a free one may react elsewhere first."}], "agreement": {"margin": 0.03, "all methods but CCSD(T) on a cluster and RPBE and ωB97M-V on a cluster": {"on_each_member's_sign": {"agree": 2, "disagree": 0}, "on_each_pair's_order": {"agree": 1, "disagree": 0}}, "all methods": {"on_each_member's_sign": {"agree": 2, "disagree": 0}, "on_each_pair's_order": {"agree": 1, "disagree": 0}}, "HSE06-D3(BJ) against r²SCAN+rVV10": {"on_each_member's_sign": {"agree": 2, "disagree": 0}, "on_each_pair's_order": {"agree": 1, "disagree": 0}, "mean_difference": 0.12, "mean_absolute_difference_as_percent_of_the_mean_size": 6.1, "mean_absolute_difference_in_changes_between_members_as_percent_of_their_mean_size": 1.4}, "rev-vdW-DF2 against r²SCAN+rVV10": {"on_each_member's_sign": {"agree": 2, "disagree": 0}, "on_each_pair's_order": {"agree": 1, "disagree": 0}, "mean_difference": -0.19, "mean_absolute_difference_as_percent_of_the_mean_size": 9.6, "mean_absolute_difference_in_changes_between_members_as_percent_of_their_mean_size": 15.7}, "CCSD(T) on a cluster against r²SCAN+rVV10": {"on_each_member's_sign": {"agree": 2, "disagree": 0}, "on_each_pair's_order": {"agree": 1, "disagree": 0}, "mean_difference": 0.42, "mean_absolute_difference_as_percent_of_the_mean_size": 21.2, "mean_absolute_difference_in_changes_between_members_as_percent_of_their_mean_size": 15.7}, "RPBE against r²SCAN+rVV10": {"on_each_member's_sign": {"agree": 2, "disagree": 0}, "on_each_pair's_order": {"agree": 1, "disagree": 0}, "mean_difference": -0.17, "mean_absolute_difference_as_percent_of_the_mean_size": 8.6, "mean_absolute_difference_in_changes_between_members_as_percent_of_their_mean_size": 12.9}}}, {"quantity": "the largest rise on the whole way from the reactants to the products, any desorption included, in eV", "methods_and_checks": ["Plane-wave PAW DFT on slabs in the DFT code, with no zero-point terms. A learned potential proposed the structures, r²SCAN+rVV10 converged them, and any other method is a single point on those. For five abstractions of H from silanes and germane by H or Br atoms in the gas, whose measured activation energies are 0.03 to 0.22 eV, r²SCAN+rVV10 and HSE06-D3(BJ) gave no barrier, and CCSD(T) on r²SCAN+rVV10's paths was 67% too low, so all missed our mark. The highest step of one atom's removal didn't predict the measured activation energies of eight whole etches of Si and SiO₂, and missed our mark. Three of those, all by halogens or their atoms, had a stage for which no path to a stable product was found, and the other five were off by 0.8 eV on average (about 80%). RPBE has no dispersion term, so can put a state that dispersion binds, as it does a large adsorbed molecule, far too high. The methods' agreement is therefore also counted without it. A value “on a cluster” is a hybrid's on the slab, corrected to the named method on a cluster that is cut from it, and so isn't independent of that hybrid's."], "members": [{"member": "CF₃", "note": "Its own record lists a doubt.", "r²SCAN+rVV10": 2.68, "CCSD(T) on a cluster": 2.99, "HSE06-D3(BJ)": 2.79, "rev-vdW-DF2": 2.39, "RPBE": 2.7, "ωB97M-V on a cluster": 2.73}, {"member": "Cl", "note": "Its own record lists a doubt.", "r²SCAN+rVV10": 1.28, "CCSD(T) on a cluster": 1.81, "HSE06-D3(BJ)": 1.41, "rev-vdW-DF2": 1.23, "RPBE": 1.29, "ωB97M-V": 1.53}, {"member": "F", "note": "A path with no barrier was found. The rise from the adsorbed complex is unknown. Its path was found by leading the etchant in along one line, and a free one may react elsewhere first."}], "agreement": {"margin": 0.03, "all methods but CCSD(T) on a cluster and RPBE and ωB97M-V on a cluster": {"on_each_member's_sign": {"agree": 2, "disagree": 0}, "on_each_pair's_order": {"agree": 1, "disagree": 0}}, "all methods": {"on_each_member's_sign": {"agree": 2, "disagree": 0}, "on_each_pair's_order": {"agree": 1, "disagree": 0}}, "HSE06-D3(BJ) against r²SCAN+rVV10": {"on_each_member's_sign": {"agree": 2, "disagree": 0}, "on_each_pair's_order": {"agree": 1, "disagree": 0}, "mean_difference": 0.12, "mean_absolute_difference_as_percent_of_the_mean_size": 6.1, "mean_absolute_difference_in_changes_between_members_as_percent_of_their_mean_size": 1.4}, "rev-vdW-DF2 against r²SCAN+rVV10": {"on_each_member's_sign": {"agree": 2, "disagree": 0}, "on_each_pair's_order": {"agree": 1, "disagree": 0}, "mean_difference": -0.17, "mean_absolute_difference_as_percent_of_the_mean_size": 8.6, "mean_absolute_difference_in_changes_between_members_as_percent_of_their_mean_size": 17.1}, "CCSD(T) on a cluster against r²SCAN+rVV10": {"on_each_member's_sign": {"agree": 2, "disagree": 0}, "on_each_pair's_order": {"agree": 1, "disagree": 0}, "mean_difference": 0.42, "mean_absolute_difference_as_percent_of_the_mean_size": 21.2, "mean_absolute_difference_in_changes_between_members_as_percent_of_their_mean_size": 15.7}, "RPBE against r²SCAN+rVV10": {"on_each_member's_sign": {"agree": 2, "disagree": 0}, "on_each_pair's_order": {"agree": 1, "disagree": 0}, "mean_difference": 0.015, "mean_absolute_difference_as_percent_of_the_mean_size": 0.8, "mean_absolute_difference_in_changes_between_members_as_percent_of_their_mean_size": 0.7}}}, {"quantity": "the saddle's energy from the gas, in eV", "methods_and_checks": ["Plane-wave PAW DFT on slabs in the DFT code, with no zero-point terms. A learned potential proposed the structures, r²SCAN+rVV10 converged them, and any other method is a single point on those. For five abstractions of H from silanes and germane by H or Br atoms in the gas, whose measured activation energies are 0.03 to 0.22 eV, r²SCAN+rVV10 and HSE06-D3(BJ) gave no barrier, and CCSD(T) on r²SCAN+rVV10's paths was 67% too low, so all missed our mark. The highest step of one atom's removal didn't predict the measured activation energies of eight whole etches of Si and SiO₂, and missed our mark. Three of those, all by halogens or their atoms, had a stage for which no path to a stable product was found, and the other five were off by 0.8 eV on average (about 80%). RPBE has no dispersion term, so can put a state that dispersion binds, as it does a large adsorbed molecule, far too high. The methods' agreement is therefore also counted without it. A value “on a cluster” is a hybrid's on the slab, corrected to the named method on a cluster that is cut from it, and so isn't independent of that hybrid's."], "members": [{"member": "CF₃", "note": "Its own record lists a doubt.", "r²SCAN+rVV10": 2.32, "CCSD(T) on a cluster": 2.76, "HSE06-D3(BJ)": 2.58, "rev-vdW-DF2": 2.15, "RPBE": 2.7, "ωB97M-V on a cluster": 2.5}, {"member": "Cl", "note": "Its own record lists a doubt.", "r²SCAN+rVV10": 0.91, "CCSD(T) on a cluster": 1.51, "HSE06-D3(BJ)": 1.11, "rev-vdW-DF2": 0.85, "RPBE": 1.29, "ωB97M-V": 1.22}, {"member": "F", "note": "A path with no barrier was found. Its path was found by leading the etchant in along one line, and a free one may react elsewhere first."}], "agreement": {"margin": 0.03, "all methods but CCSD(T) on a cluster and RPBE and ωB97M-V on a cluster": {"on_each_member's_sign": {"agree": 2, "disagree": 0}, "on_each_pair's_order": {"agree": 1, "disagree": 0}}, "all methods": {"on_each_member's_sign": {"agree": 2, "disagree": 0}, "on_each_pair's_order": {"agree": 1, "disagree": 0}}, "HSE06-D3(BJ) against r²SCAN+rVV10": {"on_each_member's_sign": {"agree": 2, "disagree": 0}, "on_each_pair's_order": {"agree": 1, "disagree": 0}, "mean_difference": 0.23, "mean_absolute_difference_as_percent_of_the_mean_size": 14.2, "mean_absolute_difference_in_changes_between_members_as_percent_of_their_mean_size": 4.3}, "rev-vdW-DF2 against r²SCAN+rVV10": {"on_each_member's_sign": {"agree": 2, "disagree": 0}, "on_each_pair's_order": {"agree": 1, "disagree": 0}, "mean_difference": -0.115, "mean_absolute_difference_as_percent_of_the_mean_size": 7.1, "mean_absolute_difference_in_changes_between_members_as_percent_of_their_mean_size": 7.8}, "CCSD(T) on a cluster against r²SCAN+rVV10": {"on_each_member's_sign": {"agree": 2, "disagree": 0}, "on_each_pair's_order": {"agree": 1, "disagree": 0}, "mean_difference": 0.52, "mean_absolute_difference_as_percent_of_the_mean_size": 32.2, "mean_absolute_difference_in_changes_between_members_as_percent_of_their_mean_size": 11.3}, "RPBE against r²SCAN+rVV10": {"on_each_member's_sign": {"agree": 2, "disagree": 0}, "on_each_pair's_order": {"agree": 1, "disagree": 0}, "mean_difference": 0.38, "mean_absolute_difference_as_percent_of_the_mean_size": 23.5, "mean_absolute_difference_in_changes_between_members_as_percent_of_their_mean_size": 0.0}}}, {"quantity": "the adsorption energy, in eV", "methods_and_checks": ["Plane-wave PAW DFT on slabs in the DFT code, with no zero-point terms. A learned potential proposed the structures, r²SCAN+rVV10 converged them, and any other method is a single point on those. For five abstractions of H from silanes and germane by H or Br atoms in the gas, whose measured activation energies are 0.03 to 0.22 eV, r²SCAN+rVV10 and HSE06-D3(BJ) gave no barrier, and CCSD(T) on r²SCAN+rVV10's paths was 67% too low, so all missed our mark. The highest step of one atom's removal didn't predict the measured activation energies of eight whole etches of Si and SiO₂, and missed our mark. Three of those, all by halogens or their atoms, had a stage for which no path to a stable product was found, and the other five were off by 0.8 eV on average (about 80%). RPBE has no dispersion term, so can put a state that dispersion binds, as it does a large adsorbed molecule, far too high. The methods' agreement is therefore also counted without it. A value “on a cluster” is a hybrid's on the slab, corrected to the named method on a cluster that is cut from it, and so isn't independent of that hybrid's."], "members": [{"member": "CF₃", "note": "Its own record lists a doubt.", "r²SCAN+rVV10": -0.35, "CCSD(T) on a cluster": -0.23, "HSE06-D3(BJ)": -0.21, "rev-vdW-DF2": -0.23, "RPBE": 0.27, "ωB97M-V on a cluster": -0.23}, {"member": "Cl", "note": "Its own record lists a doubt.", "r²SCAN+rVV10": -0.37, "CCSD(T) on a cluster": -0.3, "HSE06-D3(BJ)": -0.3, "rev-vdW-DF2": -0.36, "RPBE": 0.08, "ωB97M-V": -0.31}, {"member": "F", "note": "Its own record lists a doubt.", "r²SCAN+rVV10": -0.42, "CCSD(T) on a cluster": -0.1, "HSE06-D3(BJ)": -0.1, "rev-vdW-DF2": -0.58, "RPBE": -0.16, "ωB97M-V": -0.1}], "agreement": {"margin": 0.03, "all methods but CCSD(T) on a cluster and RPBE and ωB97M-V on a cluster": {"on_each_member's_sign": {"agree": 3, "disagree": 0}, "on_each_pair's_order": {"agree": 0, "disagree": 2, "too_close_to_tell": 1}}, "all methods": {"on_each_member's_sign": {"agree": 1, "disagree": 2}, "on_each_pair's_order": {"agree": 0, "disagree": 2, "too_close_to_tell": 1}}, "HSE06-D3(BJ) against r²SCAN+rVV10": {"on_each_member's_sign": {"agree": 3, "disagree": 0}, "on_each_pair's_order": {"agree": 0, "disagree": 2, "too_close_to_tell": 1}, "mean_difference": 0.177, "mean_absolute_difference_as_percent_of_the_mean_size": 46.5, "mean_absolute_difference_in_changes_between_members_as_percent_of_their_mean_size": 357.1}, "rev-vdW-DF2 against r²SCAN+rVV10": {"on_each_member's_sign": {"agree": 3, "disagree": 0}, "on_each_pair's_order": {"agree": 2, "disagree": 0, "too_close_to_tell": 1}, "mean_difference": -0.01, "mean_absolute_difference_as_percent_of_the_mean_size": 25.4, "mean_absolute_difference_in_changes_between_members_as_percent_of_their_mean_size": 400.0}, "ωB97M-V against r²SCAN+rVV10": {"on_each_member's_sign": {"agree": 2, "disagree": 0}, "on_each_pair's_order": {"agree": 0, "disagree": 1}, "mean_difference": 0.19, "mean_absolute_difference_as_percent_of_the_mean_size": 48.1, "mean_absolute_difference_in_changes_between_members_as_percent_of_their_mean_size": 520.0}, "CCSD(T) on a cluster against r²SCAN+rVV10": {"on_each_member's_sign": {"agree": 3, "disagree": 0}, "on_each_pair's_order": {"agree": 0, "disagree": 2, "too_close_to_tell": 1}, "mean_difference": 0.17, "mean_absolute_difference_as_percent_of_the_mean_size": 44.7, "mean_absolute_difference_in_changes_between_members_as_percent_of_their_mean_size": 357.1}, "RPBE against r²SCAN+rVV10": {"on_each_member's_sign": {"agree": 1, "disagree": 2}, "on_each_pair's_order": {"agree": 2, "disagree": 0, "too_close_to_tell": 1}, "mean_difference": 0.443, "mean_absolute_difference_as_percent_of_the_mean_size": 116.7, "mean_absolute_difference_in_changes_between_members_as_percent_of_their_mean_size": 514.3}}}, {"quantity": "the reaction energy, in eV", "methods_and_checks": ["Plane-wave PAW DFT on slabs in the DFT code, with no zero-point terms. A learned potential proposed the structures, r²SCAN+rVV10 converged them, and any other method is a single point on those. For five abstractions of H from silanes and germane by H or Br atoms in the gas, whose measured activation energies are 0.03 to 0.22 eV, r²SCAN+rVV10 and HSE06-D3(BJ) gave no barrier, and CCSD(T) on r²SCAN+rVV10's paths was 67% too low, so all missed our mark. The highest step of one atom's removal didn't predict the measured activation energies of eight whole etches of Si and SiO₂, and missed our mark. Three of those, all by halogens or their atoms, had a stage for which no path to a stable product was found, and the other five were off by 0.8 eV on average (about 80%). RPBE has no dispersion term, so can put a state that dispersion binds, as it does a large adsorbed molecule, far too high. The methods' agreement is therefore also counted without it. A value “on a cluster” is a hybrid's on the slab, corrected to the named method on a cluster that is cut from it, and so isn't independent of that hybrid's."], "members": [{"member": "CF₃", "note": "Its own record lists a doubt.", "r²SCAN+rVV10": 2.23, "CCSD(T) on a cluster": 2.43, "HSE06-D3(BJ)": 2.33, "rev-vdW-DF2": 2.16, "RPBE": 2.44, "ωB97M-V on a cluster": 2.23}, {"member": "Cl", "note": "Its own record lists a doubt. It's to the lowest product found, which is at another bond or site than the path. The path's own is +0.88 eV in r²SCAN+rVV10.", "r²SCAN+rVV10": 0.83, "CCSD(T) on a cluster": 1.23, "HSE06-D3(BJ)": 0.96, "rev-vdW-DF2": 0.91, "RPBE": 1.14, "ωB97M-V": 1.01}, {"member": "F", "note": "Its own record lists a doubt.", "r²SCAN+rVV10": -1.09, "CCSD(T) on a cluster": -0.81, "HSE06-D3(BJ)": -0.83, "rev-vdW-DF2": -1.17, "RPBE": -0.79, "ωB97M-V": -0.89}], "agreement": {"margin": 0.03, "all methods but CCSD(T) on a cluster and RPBE and ωB97M-V on a cluster": {"on_each_member's_sign": {"agree": 3, "disagree": 0}, "on_each_pair's_order": {"agree": 3, "disagree": 0}}, "all methods": {"on_each_member's_sign": {"agree": 3, "disagree": 0}, "on_each_pair's_order": {"agree": 3, "disagree": 0}}, "HSE06-D3(BJ) against r²SCAN+rVV10": {"on_each_member's_sign": {"agree": 3, "disagree": 0}, "on_each_pair's_order": {"agree": 3, "disagree": 0}, "mean_difference": 0.163, "mean_absolute_difference_as_percent_of_the_mean_size": 11.8, "mean_absolute_difference_in_changes_between_members_as_percent_of_their_mean_size": 4.8}, "rev-vdW-DF2 against r²SCAN+rVV10": {"on_each_member's_sign": {"agree": 3, "disagree": 0}, "on_each_pair's_order": {"agree": 3, "disagree": 0}, "mean_difference": -0.0233, "mean_absolute_difference_as_percent_of_the_mean_size": 5.5, "mean_absolute_difference_in_changes_between_members_as_percent_of_their_mean_size": 4.8}, "ωB97M-V against r²SCAN+rVV10": {"on_each_member's_sign": {"agree": 2, "disagree": 0}, "on_each_pair's_order": {"agree": 1, "disagree": 0}, "mean_difference": 0.19, "mean_absolute_difference_as_percent_of_the_mean_size": 19.8, "mean_absolute_difference_in_changes_between_members_as_percent_of_their_mean_size": 1.0}, "CCSD(T) on a cluster against r²SCAN+rVV10": {"on_each_member's_sign": {"agree": 3, "disagree": 0}, "on_each_pair's_order": {"agree": 3, "disagree": 0}, "mean_difference": 0.293, "mean_absolute_difference_as_percent_of_the_mean_size": 21.2, "mean_absolute_difference_in_changes_between_members_as_percent_of_their_mean_size": 6.0}, "RPBE against r²SCAN+rVV10": {"on_each_member's_sign": {"agree": 3, "disagree": 0}, "on_each_pair's_order": {"agree": 3, "disagree": 0}, "mean_difference": 0.273, "mean_absolute_difference_as_percent_of_the_mean_size": 19.8, "mean_absolute_difference_in_changes_between_members_as_percent_of_their_mean_size": 3.0}}}]}